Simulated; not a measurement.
{"formula": "Y2Cr2O7", "space_group": "I4_1/a", "property": "orbital make-up of the electronic states", "method": {"name": "r²SCAN+U (U = 1 eV on Cr), with Löwdin's projections of the states", "program": "our DFT code", "known_error": "In our tests on eleven compounds of Cr to Ni, VASP's U, which acts on other orbitals than our DFT code's, gave the d states 1 to 9 points more of the valence edge, in one made the lowest empty state another band's, and moved the d states' centre up by up to 0.4 eV and the anion's p down by up to 0.6 in the five where those were compared, while another choice of orbitals often changes a share by 10 to 60% of itself."}, "notes": ["Our DFT code projects the states on free atoms' orbitals, made orthogonal by Löwdin's method, and our own script averages over energy, so counts and shares are approximate.", "A shell's centre is the mean energy of the middle 80% of its filled states, over all its element's atoms, and its marks are the means around their 10% and 90% points. Its count includes its share of the bonds, so a formally empty shell has one too.", "What a shell has below the lowest energy that is counted, as in the 2s bands of N, O and F, is left out, so its count can be short.", "Energies are from the valence-band top, and states are counted down to −12 eV. A shell may have gaps between its marks, so its centre is a mean and needn't be a level. Weight in a distant band can pull a mark far out, and the centre too.", "The U lowers the filled states of the shell that it acts on and raises the empty ones, so these figures depend on its size.", "The shares of the highest filled and the lowest empty state are means over any states that are degenerate with them. Those within 0.3 eV can differ, since a flatter band nearby can outweigh that state.", "The rest of the states lies in shells that aren't named, such as most elements' outer s, or in no orbital, as between the atoms. Most metals' empty p shells aren't projected on, so their neighbours' counts and shares take in part of that weight.", "The d shell of Y is wide enough to take in part of the neighbours' states, so its weight in the filled states can be too high.", "The remaining notes are on the crystal's structure and ground state.", "r²SCAN+U can choose the wrong magnetic order, or give one to a crystal that really has none."], "caution": "The crystal's structure or ground state is in some doubt; see the notes after the results.", "values": {"filled_shells": {"Y 4d": {"electrons_per_atom": 1.1, "centre_eV": -3.66, "lower_mark_eV": -5.1, "upper_mark_eV": -1.5}, "Cr 3d": {"electrons_per_atom": 3.9, "centre_eV": -3.08, "lower_mark_eV": -5.3, "upper_mark_eV": -0.4}, "O 2p": {"electrons_per_atom": 4.9, "centre_eV": -3.05, "lower_mark_eV": -5.1, "upper_mark_eV": -1.1}}, "shares_within_0.3_eV_of_the_valence_band_top_percent": {"O 2p": 49, "Cr 3d": 45, "Y 4d": 2, "the rest": 3}, "shares_within_0.3_eV_of_the_conduction_band_bottom_percent": {"Cr 3d": 65, "O 2p": 28, "Y 4d": 3, "the rest": 4}, "shares_of_the_highest_filled_state_percent": {"O 2p": 51, "Cr 3d": 43, "Y 4d": 2, "the rest": 4}, "shares_of_the_lowest_empty_state_percent": {"Cr 3d": 66, "O 2p": 28, "Y 4d": 5, "the rest": 2}, "other_spins_edge_below_the_valence_band_top_eV": 0.79, "other_spins_edge_above_the_conduction_band_bottom_eV": 1.67, "top_and_bottom_have_opposite_spins": false}, "structure": {"origin_choice": 2, "cell": {"a": 7.036, "c": 9.936}, "sites": [["Y", "8c", 0, 0, 0], ["Cr", "8d", 0, 0, 0.5], ["O", "4a", 0, 0.25, 0.125], ["O", "8e", 0, 0.25, 0.422], ["O", "16f", 0.2021, 0.0471, 0.6306]], "relaxed_in": "r²SCAN+U (U = 1 eV on Cr)", "starting_structure": "a calculated one from the Alexandria database"}, "ground_state": {"method": "r²SCAN+U", "program": "our DFT code", "energy_above_hull_meV_per_atom": 38, "magnetic_order": "ferromagnetic"}, "notes_on_the_results": {"notes": ["The remaining notes are on the crystal's structure and ground state.", "Learned potentials relaxed some other structures of this formula and put them higher, and DFT didn't calculate them, so one may still be lower.", "The electrons with a U may settle in several states, and this is the lowest that a search found in this cell.", "In our tests on oxides of tetravalent or pentavalent Cr, so narrow a gap in r²SCAN with a U was typically a quarter of HSE06's. So it may be several times too narrow, though the only one that we could set against measurement was too wide."]}, "run_times": {"this_property": ["Our DFT code, r²SCAN+U single point with density of states (22 atoms, 6×6×6 k-mesh, 11×11×11 k-mesh for the density of states, spin-polarised): 62 s on 16 vCPUs (AMD EPYC)."]}}